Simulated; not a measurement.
{"formula": "Fe4Al3Ge", "space_group": "P4/mmm", "property": "electric field gradients and quadrupole couplings", "method": {"name": "r²SCAN", "program": "dft", "known_error": "In our tests on 74 crystals, none a known magnet or with a U, 83 quadrupole couplings lay typically 10% from the measured ones, but small ones can be far off, and in four salts with nearly degenerate d orbitals Fe's Mössbauer splittings were mostly 1.6 to 3 times too large."}, "notes": ["The gradients are for atoms at rest. Vzz is the tensor's principal value of largest size. A coupling is the size of eQVzz/h, for the isotope's tabulated quadrupole moment Q (Stone, IAEA, INDC(NDS)-0833, 2021). A site's number counts its element's sites in the structure's order.", "The gradients are those of the magnetic state, whose order, uneven filling of the orbitals or slight distortion can give a site a gradient or an asymmetry that the structure's symmetry forbids. Where it makes a site's atoms differ, the largest is given. An NQR line leaves out the hyperfine field of that order, which would split it.", "The remaining notes are on the crystal's structure and ground state.", "r²SCAN puts the magnetic metals Cr, Fe and Co too low in energy beside many of their compounds, so one that has been made can seem unstable, most of all where that element is among its competing phases.", "r²SCAN can give a metal moments that are too large, or that the real one lacks, and can choose the wrong order."], "caution": "Some of these results are doubtful; see the notes after them.", "structure": {"cell": {"a": 2.907, "c": 11.659}, "sites": [["Fe", "2g", 0, 0, 0.1275], ["Fe", "2g", 0, 0, 0.3824], ["Al", "1c", 0.5, 0.5, 0], ["Al", "2h", 0.5, 0.5, 0.2543], ["Ge", "1d", 0.5, 0.5, 0.5]], "relaxed_in": "r²SCAN", "starting_structure": "a calculated one from the Alexandria database"}, "values": {"sites": {"Fe1": {"Vzz_1e21_V_per_m2": 2.07, "asymmetry": 0.13}, "Fe2": {"Vzz_1e21_V_per_m2": -1.17, "asymmetry": 0.32}, "Al1": {"Vzz_1e21_V_per_m2": 0.16, "asymmetry": 0.03, "Vzz_axis": "at right angles to c", "isotope": "27Al", "quadrupole_coupling_size_MHz": 0.583, "highest_NQR_line_MHz": 0.175}, "Al2": {"Vzz_1e21_V_per_m2": 0.48, "asymmetry": 0.04, "Vzz_axis": "along c", "isotope": "27Al", "quadrupole_coupling_size_MHz": 1.69, "highest_NQR_line_MHz": 0.508}, "Ge": {"Vzz_1e21_V_per_m2": -1.05, "asymmetry": 0.84, "isotope": "73Ge", "quadrupole_coupling_size_MHz": 4.97, "highest_NQR_line_MHz": 0.779}}}, "ground_state": {"method": "r²SCAN", "program": "dft", "energy_above_hull_meV_per_atom": 127, "magnetic_order": "antiferromagnetic"}, "notes_on_the_results": {"notes": ["By Löwdin's projections, Al1's p orbital along the axis of Vzz holds 0.82 electrons, and the two across it 0.84 each on average; Al2's p orbital along the axis of Vzz holds 0.80 electrons, and the two across it 0.83 each on average. These counts move charge from anions to cations, so they compare only between sites with like neighbours, and to about 0.03 electron. In our tests an imbalance of under 0.2 electron followed the gradient poorly.", "At Fe1, Fe2 and Ge, a coarser mesh of k-points may change the gradient by up to a quarter, or by 0.04 × 10²¹ V/m² where it is small.", "Where the asymmetry is near 1, Vzz's sign and axis say little.", "The remaining notes are on the crystal's structure and ground state.", "Another structure of this formula, one from our own calculations in space group I4/mmm, lies 21 meV per atom below the crystal.", "In its magnetic order, a distortion strains the crystal by up to 2.2%, which is averaged out in the structure that is given."]}, "run_times": {"this_property": ["r²SCAN single point with electric field gradients, 2 runs (16 atoms, spin-polarised): 55 s (432 k-points) and 89 s (952 k-points) on 16 vCPUs (AMD EPYC).", "r²SCAN single point (16 atoms, 432 k-points, spin-polarised): 54 s on 16 vCPUs (AMD EPYC).", "Together these used 53 vCPU-minutes."]}}